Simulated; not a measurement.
{"formula": "Sc4AsSe4", "space_group": "I4/m", "property": "surface energy and work function", "of": {"face": "(1 1 0)", "termination": "Se, with Sc at 0.10 Å and Se at 1.20 Å beneath it as cut"}, "method": {"name": "r²SCAN on a slab", "program": "dft", "known_error": "In our r²SCAN tests, work functions were 0.2 eV too low on average and up to 0.7 (37 faces of 16 crystals), and five elements' mean surface energies within 21% of measurement; compounds' are untested."}, "notes": ["The surface stress is rough: in our test on one face of a metal, it went from 0.8 to 1.9 N/m with the mesh and the thickness.", "The cut breaks 18.0 Sc–Se (2.71 to 2.80 Å) bonds per nm², for the two new faces together.", "The slab is bare and stoichiometric. A learned potential (PET-OMat) chose its cut and starting positions, from which r²SCAN relaxed it. A reconstruction may have been missed, and no other thickness was tried."], "structure": {"cell": {"a": 8.592, "c": 5.477}, "sites": [["Sc", "8h", 0.0975, 0.2881, 0], ["As", "2a", 0, 0, 0], ["Se", "8h", 0.1968, 0.5989, 0]], "relaxed_in": "r²SCAN", "starting_structure": "a calculated one from the Alexandria database", "slab": {"atoms": 27, "thickness_A": 18.2, "surface_cell": {"a": 5.48, "b": 6.66, "gamma": 65.7}}}, "values": {"surface_energy_J_per_m2": 0.95, "work_function_eV": 3.73, "tensile_surface_stress_averaged_over_directions_N_per_m": 1.5, "outer_atoms_move_out_from_slab_middle_A": {"Se": 0.37}}, "ground_state": {"method": "r²SCAN", "program": "dft", "energy_above_hull_meV_per_atom": 78, "magnetic_order": "none"}, "notes_on_the_results": {"notes": ["Another cut of this face gives 0.99 J/m²."]}, "run_times": {"this_property": ["The learned potential PET-OMat, first guess at the structure, which DFT may not use (9 atoms): 9 s on 4 vCPUs (AMD EPYC).", "The learned potential PET-OMat, screening and relaxations of candidate slabs, 3 runs (at most 112 atoms): from 36 s (1 face) to 3.0 min (14 faces) on 16 vCPUs (AMD EPYC), summing to 4.5 min.", "r²SCAN relaxation in a fixed cell, 4 runs (cell with vacuum): from 36 s (36 atoms, 25 k-points, 5 steps) to 1.7 min (54 atoms, 24 k-points, 5 steps) on 16 vCPUs, summing to 4.3 min.", "r²SCAN single point, 8 runs: from 31 s (36 atoms, 49 k-points, cell with vacuum) to 1.9 min (54 atoms, 54 k-points, cell with vacuum) on 16 vCPUs, summing to 8.5 min.", "Together these used 4.6 vCPU-hours.", "These runs were for 4 cuts of its faces together."]}}